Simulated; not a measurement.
{"material": "amorphous Y₀.₇Lu₀.₃O₁.₅ on GaN", "family": "amorphous insulators on GaN and silicon carbide", "design": {"channel": "GaN", "host": "Y", "guest": "Lu", "share": 0.3, "nitrogen": 0}, "what": "one periodic stack of amorphous Y₀.₇Lu₀.₃O₁.₅ and GaN(0001), with two interfaces", "formula": "Ga120Lu12Y28H18N120O69", "method": "Quenched from the melt with the learned potential PET-MAD, and partly relaxed in r²SCAN with the channel's inner planes held. The barriers use this stack's line-up, HSE06 edges for the channel, and dielectric-dependent PBE0 edges for the vibrating glass. The channel is two mirrored halves, whose backs are capped with hydrogen and face each other across a gap.", "check_against_measurements": {"summary": "Barriers for holes were compared with 18 photoemission values from three groups, mostly of simple oxides on GaN. A change of insulator within one group's values was 0.63 eV off, against 1.03 eV for predicting no change, but among the metal oxides alone it was hardly better than predicting no change. Barriers for electrons failed the same check (1.6 eV off, no better than no change), and oxynitrides, the interface's own dipole and the other properties are unchecked.", "properties": {"barrier for holes": {"bar": "missed, with an error in a change of 0.63 eV, where 0.5 was allowed and predicting no change gives 1.03", "least_change_taken_as_resolved": "0.65 eV"}}, "failed": {"barrier for electrons": "an error in a change of 1.63 eV, against a bar of 0.50 and 1.60 for predicting no change"}}, "known_limit": "Against 12 measured cases on GaN and SiC, ten of this method's conduction edges were within about 0.8 eV, as often high as low. MgO's was about 3 eV too low, and that of an oxide of Al and Ti 1.5 eV too high. So a change in the barrier for electrons between insulators was no better than predicting none.", "caveats": ["By our own rule, a cell is partly crystallised if its cations' strongest Bragg peak is over half a perfect crystal's. Glassy ones have 0.15 to 0.4 of it, and some lie between.", "The hybrid's gaps of these glasses can miss those of real films by about 2 eV either way. Silica's is 9.9 eV against a measured 8.9 (Afanas'ev and Stesmans, 2000), and MgO's barriers on GaN are 2.3 eV for holes and 0.1 for electrons, against a measured 1.2 and 2.8 (Supardan and colleagues, 2019)."], "quench_ps": 13.8, "partly_crystallised": false, "strongest_bragg_peak_of_the_cations": 0.456, "barriers_ev": {"electrons": 1.774, "holes": 0.681}, "r2scan_gap_at_one_k_point_ev": 2.091, "largest_force_left_ev_angstrom": 0.197, "structure_from_learned_potential": {"lattice_angstrom": [[9.567, 5.524, 0.0], [-9.567, 5.524, 0.0], [0.0, 0.0, 46.413]], "sites_fractional": [["Ga", 0.9939, 0.4983, 0.6043], ["Ga", 0.1689, 0.8378, 0.6074], ["Ga", 0.9976, 0.0001, 0.5958], ["Ga", 0.1642, 0.3313, 0.6025], ["Ga", 0.3317, 0.6653, 0.5966], ["Ga", 0.3311, 0.1678, 0.6057], ["Ga", 0.4982, 0.4987, 0.6077], ["Ga", 0.6619, 0.8271, 0.604], ["Ga", 0.5, 0.9994, 0.6053], ["Ga", 0.6641, 0.3315, 0.607], ["Ga", 0.829, 0.6664, 0.6049], ["Ga", 0.8324, 0.1676, 0.6063], ["N", 0.164, 0.668, 0.5916], ["N", 0.333, 0.0012, 0.5916], ["N", 0.1662, 0.1653, 0.5892], ["N", 0.3331, 0.4987, 0.5903], ["N", 0.4978, 0.8334, 0.5896], ["N", 0.4983, 0.3337, 0.5919], ["N", 0.6623, 0.6618, 0.5906], ["N", 0.829, 0.9987, 0.5906], ["N", 0.6667, 0.1668, 0.5915], ["N", 0.8284, 0.4996, 0.5909], ["N", 0.9998, 0.8325, 0.5911], ["N", 0.9974, 0.3327, 0.5904], ["Ga", 0.1644, 0.6668, 0.5482], ["Ga", 0.3336, 0.0005, 0.5494], ["Ga", 0.1691, 0.1679, 0.5471], ["Ga", 0.3346, 0.4986, 0.5477], ["Ga", 0.5013, 0.8355, 0.5475], ["Ga", 0.5007, 0.3338, 0.5496], ["Ga", 0.6657, 0.665, 0.5489], ["Ga", 0.8309, 0.0005, 0.5478], ["Ga", 0.6668, 0.1676, 0.5493], ["Ga", 0.8314, 0.499, 0.549], ["Ga", 1.0, 0.8309, 0.548], ["Ga", 0.9988, 0.3329, 0.5486], ["N", 0.0, 0.5, 0.5348], ["N", 0.1667, 0.8333, 0.5348], ["N", 0.0, 0.0, 0.5348], ["N", 0.1667, 0.3333, 0.5348], ["N", 0.3333, 0.6667, 0.5348], ["N", 0.3333, 0.1667, 0.5348], ["N", 0.5, 0.5, 0.5348], ["N", 0.6667, 0.8333, 0.5348], ["N", 0.5, 0.0, 0.5348], ["N", 0.6667, 0.3333, 0.5348], ["N", 0.8333, 0.6667, 0.5348], ["N", 0.8333, 0.1667, 0.5348], ["Ga", 0.0, 0.5, 0.4926], ["Ga", 0.1667, 0.8333, 0.4926], ["Ga", 0.0, 0.0, 0.4926], ["Ga", 0.1667, 0.3333, 0.4926], ["Ga", 0.3333, 0.6667, 0.4926], ["Ga", 0.3333, 0.1667, 0.4926], ["Ga", 0.5, 0.5, 0.4926], ["Ga", 0.6667, 0.8333, 0.4926], ["Ga", 0.5, 0.0, 0.4926], ["Ga", 0.6667, 0.3333, 0.4926], ["Ga", 0.8333, 0.6667, 0.4926], ["Ga", 0.8333, 0.1667, 0.4926], ["N", 0.1667, 0.6667, 0.4788], ["N", 0.3333, 1.0, 0.4788], ["N", 0.1667, 0.1667, 0.4788], ["N", 0.3333, 0.5, 0.4788], ["N", 0.5, 0.8333, 0.4788], ["N", 0.5, 0.3333, 0.4788], ["N", 0.6667, 0.6667, 0.4788], ["N", 0.8333, 1.0, 0.4788], ["N", 0.6667, 0.1667, 0.4788], ["N", 0.8333, 0.5, 0.4788], ["N", 0.0, 0.8333, 0.4788], ["N", 1.0, 0.3333, 0.4788], ["Ga", 0.1667, 0.6667, 0.4367], ["Ga", 0.3333, 1.0, 0.4367], ["Ga", 0.1667, 0.1667, 0.4367], ["Ga", 0.3333, 0.5, 0.4367], ["Ga", 0.5, 0.8333, 0.4367], ["Ga", 0.5, 0.3333, 0.4367], ["Ga", 0.6667, 0.6667, 0.4367], ["Ga", 0.8333, 1.0, 0.4367], ["Ga", 0.6667, 0.1667, 0.4367], ["Ga", 0.8333, 0.5, 0.4367], ["Ga", 0.0, 0.8333, 0.4367], ["Ga", 1.0, 0.3333, 0.4367], ["N", 0.0, 0.5, 0.4229], ["N", 0.1667, 0.8333, 0.4229], ["N", 0.0, 0.0, 0.4229], ["N", 0.1667, 0.3333, 0.4229], ["N", 0.3333, 0.6667, 0.4229], ["N", 0.3333, 0.1667, 0.4229], ["N", 0.5, 0.5, 0.4229], ["N", 0.6667, 0.8333, 0.4229], ["N", 0.5, 0.0, 0.4229], ["N", 0.6667, 0.3333, 0.4229], ["N", 0.8333, 0.6667, 0.4229], ["N", 0.8333, 0.1667, 0.4229], ["Ga", 0.0, 0.5, 0.3807], ["Ga", 0.1667, 0.8333, 0.3807], ["Ga", 0.0, 0.0, 0.3807], ["Ga", 0.1667, 0.3333, 0.3807], ["Ga", 0.3333, 0.6667, 0.3807], ["Ga", 0.3333, 0.1667, 0.3807], ["Ga", 0.5, 0.5, 0.3807], ["Ga", 0.6667, 0.8333, 0.3807], ["Ga", 0.5, 0.0, 0.3807], ["Ga", 0.6667, 0.3333, 0.3807], ["Ga", 0.8333, 0.6667, 0.3807], ["Ga", 0.8333, 0.1667, 0.3807], ["N", 0.1667, 0.6667, 0.3669], ["N", 0.3333, 1.0, 0.3669], ["N", 0.1667, 0.1667, 0.3669], ["N", 0.3333, 0.5, 0.3669], ["N", 0.5, 0.8333, 0.3669], ["N", 0.5, 0.3333, 0.3669], ["N", 0.6667, 0.6667, 0.3669], ["N", 0.8333, 1.0, 0.3669], ["N", 0.6667, 0.1667, 0.3669], ["N", 0.8333, 0.5, 0.3669], ["N", 0.0, 0.8333, 0.3669], ["N", 1.0, 0.3333, 0.3669], ["H", 0.3333, 1.0, 0.3449], ["H", 0.1667, 0.1667, 0.3449], ["H", 0.3333, 0.5, 0.3449], ["H", 0.5, 0.8333, 0.3449], ["H", 0.6667, 0.6667, 0.3449], ["H", 0.6667, 0.1667, 0.3449], ["H", 0.8333, 0.5, 0.3449], ["H", 0.0, 0.8333, 0.3449], ["H", 1.0, 0.3333, 0.3449], ["Ga", 0.9931, 0.4934, 0.995], ["Ga", 0.169, 0.8339, 0.0069], ["Ga", 0.0081, 0.0135, 0.9996], ["Ga", 0.1693, 0.341, 0.0015], ["Ga", 0.3438, 0.6687, 0.9973], ["Ga", 0.331, 0.1714, 0.0005], ["Ga", 0.5109, 0.4994, 0.0001], ["Ga", 0.6754, 0.8329, 0.9995], ["Ga", 0.4943, 0.0014, 0.0021], ["Ga", 0.6648, 0.3289, 0.9986], ["Ga", 0.8433, 0.6811, 0.9992], ["Ga", 0.8261, 0.1576, 0.9971], ["N", 0.1676, 0.6627, 0.0106], ["N", 0.33, 0.0038, 0.0157], ["N", 0.1698, 0.1749, 0.0152], ["N", 0.344, 0.5061, 0.0138], ["N", 0.5061, 0.8366, 0.0127], ["N", 0.5023, 0.3302, 0.0143], ["N", 0.6741, 0.6699, 0.0144], ["N", 0.8362, 0.0001, 0.0138], ["N", 0.6654, 0.1659, 0.0138], ["N", 0.8332, 0.5037, 0.0109], ["N", 0.0068, 0.8435, 0.0144], ["N", 0.9925, 0.3307, 0.0123], ["Ga", 0.1666, 0.6633, 0.0555], ["Ga", 0.3343, 0.0022, 0.0574], ["Ga", 0.167, 0.1676, 0.0564], ["Ga", 0.3355, 0.501, 0.0556], ["Ga", 0.5012, 0.8332, 0.0553], ["Ga", 0.5008, 0.3331, 0.056], ["Ga", 0.6674, 0.6672, 0.056], ["Ga", 0.8334, 0.0004, 0.0556], ["Ga", 0.6677, 0.1674, 0.0557], ["Ga", 0.8332, 0.5003, 0.0545], ["Ga", 0.9991, 0.8348, 0.0567], ["Ga", 0.9978, 0.3323, 0.0548], ["N", 0.0, 0.5, 0.0697], ["N", 0.1667, 0.8333, 0.0697], ["N", 0.0, 0.0, 0.0697], ["N", 0.1667, 0.3333, 0.0697], ["N", 0.3333, 0.6667, 0.0697], ["N", 0.3333, 0.1667, 0.0697], ["N", 0.5, 0.5, 0.0697], ["N", 0.6667, 0.8333, 0.0697], ["N", 0.5, 0.0, 0.0697], ["N", 0.6667, 0.3333, 0.0697], ["N", 0.8333, 0.6667, 0.0697], ["N", 0.8333, 0.1667, 0.0697], ["Ga", 0.0, 0.5, 0.1119], ["Ga", 0.1667, 0.8333, 0.1119], ["Ga", 0.0, 0.0, 0.1119], ["Ga", 0.1667, 0.3333, 0.1119], ["Ga", 0.3333, 0.6667, 0.1119], ["Ga", 0.3333, 0.1667, 0.1119], ["Ga", 0.5, 0.5, 0.1119], ["Ga", 0.6667, 0.8333, 0.1119], ["Ga", 0.5, 0.0, 0.1119], ["Ga", 0.6667, 0.3333, 0.1119], ["Ga", 0.8333, 0.6667, 0.1119], ["Ga", 0.8333, 0.1667, 0.1119], ["N", 0.1667, 0.6667, 0.1257], ["N", 0.3333, 1.0, 0.1257], ["N", 0.1667, 0.1667, 0.1257], ["N", 0.3333, 0.5, 0.1257], ["N", 0.5, 0.8333, 0.1257], ["N", 0.5, 0.3333, 0.1257], ["N", 0.6667, 0.6667, 0.1257], ["N", 0.8333, 1.0, 0.1257], ["N", 0.6667, 0.1667, 0.1257], ["N", 0.8333, 0.5, 0.1257], ["N", 0.0, 0.8333, 0.1257], ["N", 1.0, 0.3333, 0.1257], ["Ga", 0.1667, 0.6667, 0.1679], ["Ga", 0.3333, 1.0, 0.1679], ["Ga", 0.1667, 0.1667, 0.1679], ["Ga", 0.3333, 0.5, 0.1679], ["Ga", 0.5, 0.8333, 0.1679], ["Ga", 0.5, 0.3333, 0.1679], ["Ga", 0.6667, 0.6667, 0.1679], ["Ga", 0.8333, 1.0, 0.1679], ["Ga", 0.6667, 0.1667, 0.1679], ["Ga", 0.8333, 0.5, 0.1679], ["Ga", 0.0, 0.8333, 0.1679], ["Ga", 1.0, 0.3333, 0.1679], ["N", 0.0, 0.5, 0.1817], ["N", 0.1667, 0.8333, 0.1817], ["N", 0.0, 0.0, 0.1817], ["N", 0.1667, 0.3333, 0.1817], ["N", 0.3333, 0.6667, 0.1817], ["N", 0.3333, 0.1667, 0.1817], ["N", 0.5, 0.5, 0.1817], ["N", 0.6667, 0.8333, 0.1817], ["N", 0.5, 0.0, 0.1817], ["N", 0.6667, 0.3333, 0.1817], ["N", 0.8333, 0.6667, 0.1817], ["N", 0.8333, 0.1667, 0.1817], ["Ga", 0.0, 0.5, 0.2238], ["Ga", 0.1667, 0.8333, 0.2238], ["Ga", 0.0, 0.0, 0.2238], ["Ga", 0.1667, 0.3333, 0.2238], ["Ga", 0.3333, 0.6667, 0.2238], ["Ga", 0.3333, 0.1667, 0.2238], ["Ga", 0.5, 0.5, 0.2238], ["Ga", 0.6667, 0.8333, 0.2238], ["Ga", 0.5, 0.0, 0.2238], ["Ga", 0.6667, 0.3333, 0.2238], ["Ga", 0.8333, 0.6667, 0.2238], ["Ga", 0.8333, 0.1667, 0.2238], ["N", 0.1667, 0.6667, 0.2376], ["N", 0.3333, 1.0, 0.2376], ["N", 0.1667, 0.1667, 0.2376], ["N", 0.3333, 0.5, 0.2376], ["N", 0.5, 0.8333, 0.2376], ["N", 0.5, 0.3333, 0.2376], ["N", 0.6667, 0.6667, 0.2376], ["N", 0.8333, 1.0, 0.2376], ["N", 0.6667, 0.1667, 0.2376], ["N", 0.8333, 0.5, 0.2376], ["N", 0.0, 0.8333, 0.2376], ["N", 1.0, 0.3333, 0.2376], ["H", 0.3333, 1.0, 0.2596], ["H", 0.1667, 0.1667, 0.2596], ["H", 0.3333, 0.5, 0.2596], ["H", 0.5, 0.8333, 0.2596], ["H", 0.6667, 0.6667, 0.2596], ["H", 0.6667, 0.1667, 0.2596], ["H", 0.8333, 0.5, 0.2596], ["H", 0.0, 0.8333, 0.2596], ["H", 1.0, 0.3333, 0.2596], ["Y", 0.6762, 0.9829, 0.6712], ["O", 0.3211, 0.5758, 0.8235], ["O", 0.7711, 0.1071, 0.9593], ["O", 0.6757, 0.5993, 0.9072], ["O", 0.6993, 0.6827, 0.8179], ["O", 0.3261, 0.1807, 0.9611], ["O", 0.9593, 0.7638, 0.764], ["Y", 0.5773, 0.4037, 0.8779], ["Y", 0.7979, 0.8105, 0.7759], ["Y", 0.0422, 0.6514, 0.741], ["Lu", 0.2964, 0.3612, 0.8321], ["O", 0.0195, 0.8058, 0.8628], ["Y", 0.5987, 0.6668, 0.6789], ["O", 0.4377, 0.9785, 0.964], ["O", 0.1606, 0.3103, 0.6409], ["O", 0.8907, 0.7281, 0.96], ["O", 0.0984, 0.2717, 0.7009], ["Y", 0.2115, 0.4814, 0.7245], ["O", 0.6997, 0.5469, 0.6985], ["Y", 0.4743, 0.1515, 0.9364], ["Y", 0.4347, 0.8829, 0.8068], ["O", 0.8088, 0.2003, 0.8757], ["O", 0.6402, 0.8119, 0.642], ["O", 0.2322, 0.0844, 0.7764], ["Lu", 0.4518, 0.1696, 0.7971], ["O", 0.5681, 0.5013, 0.9627], ["O", 0.712, 0.083, 0.7173], ["Lu", 0.1264, 0.8849, 0.7978], ["O", 0.0139, 0.6804, 0.6943], ["O", 0.9703, 0.4822, 0.9546], ["O", 0.9111, 0.281, 0.792], ["O", 0.1814, 0.3741, 0.9635], ["O", 0.5052, 0.9926, 0.6446], ["O", 0.9723, 0.484, 0.6431], ["O", 0.4953, 0.8418, 0.848], ["O", 0.2095, 0.5371, 0.6775], ["O", 0.3301, 0.4749, 0.9121], ["Y", 0.8878, 0.8955, 0.932], ["Y", 0.5604, 0.4326, 0.7313], ["Lu", 0.6725, 0.489, 0.8019], ["O", 0.5261, 0.7865, 0.9053], ["O", 0.2348, 0.4552, 0.7705], ["Y", 0.7686, 0.526, 0.9408], ["O", 0.8371, 0.0392, 0.837], ["Lu", 0.8247, 0.5137, 0.6686], ["O", 0.6319, 0.5965, 0.7633], ["O", 0.449, 0.479, 0.8607], ["O", 0.1612, 0.1463, 0.8433], ["O", 0.089, 0.0597, 0.9014], ["Y", 0.4473, 0.5892, 0.7853], ["Y", 0.9999, 0.8483, 0.6746], ["O", 0.6084, 0.1056, 0.806], ["Y", 0.8238, 0.262, 0.9237], ["Y", 0.985, 0.5944, 0.8713], ["O", 0.4446, 0.3796, 0.7991], ["Lu", 0.9917, 0.1683, 0.8739], ["O", 0.9261, 0.4991, 0.8294], ["O", 0.6661, 0.3078, 0.9575], ["O", 0.3155, 0.9916, 0.826], ["O", 0.8054, 0.4451, 0.8991], ["Y", 0.841, 0.8378, 0.8493], ["O", 0.6833, 0.8167, 0.9588], ["O", 0.023, 0.0505, 0.9609], ["Lu", 0.4832, 0.893, 0.7333], ["O", 0.1761, 0.6155, 0.8877], ["Y", 0.4707, 0.1454, 0.6688], ["O", 0.0818, 0.3267, 0.8365], ["Y", 0.2685, 0.7548, 0.6795], ["O", 0.8186, 0.893, 0.6883], ["O", 0.2551, 0.7069, 0.7269], ["O", 0.8431, 0.1619, 0.6458], ["Y", 0.1739, 0.5185, 0.932], ["O", 0.4158, 0.4953, 0.7096], ["Lu", 0.5642, 0.9121, 0.944], ["O", 0.0323, 0.2925, 0.9126], ["O", 0.0949, 0.9948, 0.7094], ["O", 0.3776, 0.9703, 0.7006], ["O", 0.1784, 0.7204, 0.789], ["O", 0.6224, 0.3377, 0.8355], ["Y", 0.2887, 0.0582, 0.7322], ["O", 0.4128, 0.2436, 0.7049], ["Y", 0.2185, 0.0264, 0.8692], ["Y", 0.1055, 0.4977, 0.8041], ["O", 0.4276, 0.0147, 0.7618], ["O", 0.9634, 0.4281, 0.7366], ["O", 0.3239, 0.1769, 0.6451], ["O", 0.3726, 0.6825, 0.9576], ["O", 0.5995, 0.0711, 0.9129], ["Y", 0.3783, 0.6383, 0.8713], ["O", 0.9585, 0.9156, 0.8097], ["O", 0.1671, 0.8439, 0.6464], ["O", 0.8338, 0.6779, 0.6445], ["O", 0.5014, 0.7974, 0.693], ["O", 0.8853, 0.0326, 0.7625], ["Y", 0.7768, 0.2392, 0.7555], ["O", 0.6449, 0.3373, 0.7658], ["O", 0.5247, 0.8039, 0.7718], ["O", 0.4767, 0.4965, 0.6469], ["Lu", 0.312, 0.3373, 0.6739], ["Y", 0.9947, 0.1323, 0.804], ["Y", 0.785, 0.26, 0.8319], ["O", 0.4075, 0.2006, 0.8947], ["Lu", 0.027, 0.3473, 0.6647], ["O", 0.6585, 0.3268, 0.6471], ["Y", 0.9437, 0.0637, 0.7182], ["Lu", 0.5185, 0.6148, 0.9331], ["O", 0.816, 0.9415, 0.8901], ["Y", 0.1944, 0.2321, 0.9335], ["Lu", 0.649, 0.9754, 0.8772]]}, "structure_after_r2scan": {"lattice_angstrom": [[9.567, 5.524, 0.0], [-9.567, 5.524, 0.0], [0.0, 0.0, 46.413]], "sites_fractional": [["Ga", 0.993, 0.4972, 0.6047], ["Ga", 0.1675, 0.837, 0.6072], ["Ga", 0.9977, 0.0001, 0.5965], ["Ga", 0.1636, 0.329, 0.6033], ["Ga", 0.3316, 0.6642, 0.5977], ["Ga", 0.3314, 0.1663, 0.6061], ["Ga", 0.4963, 0.4962, 0.6085], ["Ga", 0.6605, 0.8249, 0.6046], ["Ga", 0.4986, 0.998, 0.6058], ["Ga", 0.6631, 0.3298, 0.6075], ["Ga", 0.8276, 0.6646, 0.6051], ["Ga", 0.8311, 0.1654, 0.6071], ["N", 0.1635, 0.6667, 0.5917], ["N", 0.3326, 0.0001, 0.5915], ["N", 0.1669, 0.1646, 0.5894], ["N", 0.3319, 0.497, 0.5908], ["N", 0.4973, 0.8326, 0.5899], ["N", 0.4981, 0.3327, 0.592], ["N", 0.6604, 0.6598, 0.5908], ["N", 0.8281, 0.9971, 0.5909], ["N", 0.666, 0.1653, 0.5918], ["N", 0.8275, 0.4981, 0.591], ["N", 0.9982, 0.8314, 0.591], ["N", 0.9968, 0.3312, 0.5908], ["Ga", 0.1646, 0.6667, 0.5486], ["Ga", 0.3337, 0.0005, 0.5496], ["Ga", 0.1692, 0.1679, 0.5475], ["Ga", 0.3344, 0.4984, 0.5482], ["Ga", 0.5011, 0.8354, 0.5479], ["Ga", 0.5007, 0.3339, 0.55], ["Ga", 0.6653, 0.6647, 0.5492], ["Ga", 0.8306, 0.0003, 0.5482], ["Ga", 0.6667, 0.1674, 0.5497], ["Ga", 0.8311, 0.4987, 0.5493], ["Ga", 0.9997, 0.8309, 0.5483], ["Ga", 0.9988, 0.3327, 0.549], ["N", 0.0, 0.5, 0.5348], ["N", 0.1667, 0.8333, 0.5348], ["N", 0.0, 0.0, 0.5348], ["N", 0.1667, 0.3333, 0.5348], ["N", 0.3333, 0.6667, 0.5348], ["N", 0.3333, 0.1667, 0.5348], ["N", 0.5, 0.5, 0.5348], ["N", 0.6667, 0.8333, 0.5348], ["N", 0.5, 0.0, 0.5348], ["N", 0.6667, 0.3333, 0.5348], ["N", 0.8333, 0.6667, 0.5348], ["N", 0.8333, 0.1667, 0.5348], ["Ga", 0.0, 0.5, 0.4926], ["Ga", 0.1667, 0.8333, 0.4926], ["Ga", 0.0, 0.0, 0.4926], ["Ga", 0.1667, 0.3333, 0.4926], ["Ga", 0.3333, 0.6667, 0.4926], ["Ga", 0.3333, 0.1667, 0.4926], ["Ga", 0.5, 0.5, 0.4926], ["Ga", 0.6667, 0.8333, 0.4926], ["Ga", 0.5, 0.0, 0.4926], ["Ga", 0.6667, 0.3333, 0.4926], ["Ga", 0.8333, 0.6667, 0.4926], ["Ga", 0.8333, 0.1667, 0.4926], ["N", 0.1667, 0.6667, 0.4788], ["N", 0.3333, 1.0, 0.4788], ["N", 0.1667, 0.1667, 0.4788], ["N", 0.3333, 0.5, 0.4788], ["N", 0.5, 0.8333, 0.4788], ["N", 0.5, 0.3333, 0.4788], ["N", 0.6667, 0.6667, 0.4788], ["N", 0.8333, 1.0, 0.4788], ["N", 0.6667, 0.1667, 0.4788], ["N", 0.8333, 0.5, 0.4788], ["N", 0.0, 0.8333, 0.4788], ["N", 1.0, 0.3333, 0.4788], ["Ga", 0.1667, 0.6667, 0.4367], ["Ga", 0.3333, 1.0, 0.4367], ["Ga", 0.1667, 0.1667, 0.4367], ["Ga", 0.3333, 0.5, 0.4367], ["Ga", 0.5, 0.8333, 0.4367], ["Ga", 0.5, 0.3333, 0.4367], ["Ga", 0.6667, 0.6667, 0.4367], ["Ga", 0.8333, 1.0, 0.4367], ["Ga", 0.6667, 0.1667, 0.4367], ["Ga", 0.8333, 0.5, 0.4367], ["Ga", 0.0, 0.8333, 0.4367], ["Ga", 1.0, 0.3333, 0.4367], ["N", 0.0, 0.5, 0.4229], ["N", 0.1667, 0.8333, 0.4229], ["N", 0.0, 0.0, 0.4229], ["N", 0.1667, 0.3333, 0.4229], ["N", 0.3333, 0.6667, 0.4229], ["N", 0.3333, 0.1667, 0.4229], ["N", 0.5, 0.5, 0.4229], ["N", 0.6667, 0.8333, 0.4229], ["N", 0.5, 0.0, 0.4229], ["N", 0.6667, 0.3333, 0.4229], ["N", 0.8333, 0.6667, 0.4229], ["N", 0.8333, 0.1667, 0.4229], ["Ga", 0.0, 0.5, 0.3807], ["Ga", 0.1667, 0.8333, 0.3807], ["Ga", 0.0, 0.0, 0.3807], ["Ga", 0.1667, 0.3333, 0.3807], ["Ga", 0.3333, 0.6667, 0.3807], ["Ga", 0.3333, 0.1667, 0.3807], ["Ga", 0.5, 0.5, 0.3807], ["Ga", 0.6667, 0.8333, 0.3807], ["Ga", 0.5, 0.0, 0.3807], ["Ga", 0.6667, 0.3333, 0.3807], ["Ga", 0.8333, 0.6667, 0.3807], ["Ga", 0.8333, 0.1667, 0.3807], ["N", 0.1667, 0.6667, 0.3669], ["N", 0.3333, 1.0, 0.3669], ["N", 0.1667, 0.1667, 0.3669], ["N", 0.3333, 0.5, 0.3669], ["N", 0.5, 0.8333, 0.3669], ["N", 0.5, 0.3333, 0.3669], ["N", 0.6667, 0.6667, 0.3669], ["N", 0.8333, 1.0, 0.3669], ["N", 0.6667, 0.1667, 0.3669], ["N", 0.8333, 0.5, 0.3669], ["N", 0.0, 0.8333, 0.3669], ["N", 1.0, 0.3333, 0.3669], ["H", 0.3333, 1.0, 0.3449], ["H", 0.1667, 0.1667, 0.3449], ["H", 0.3333, 0.5, 0.3449], ["H", 0.5, 0.8333, 0.3449], ["H", 0.6667, 0.6667, 0.3449], ["H", 0.6667, 0.1667, 0.3449], ["H", 0.8333, 0.5, 0.3449], ["H", 0.0, 0.8333, 0.3449], ["H", 1.0, 0.3333, 0.3449], ["Ga", 0.9939, 0.4928, 0.9952], ["Ga", 0.1697, 0.834, 0.0062], ["Ga", 0.0085, 0.0129, 0.9993], ["Ga", 0.1693, 0.3401, 0.0015], ["Ga", 0.3444, 0.6679, 0.9973], ["Ga", 0.3318, 0.1711, 0.0004], ["Ga", 0.5118, 0.4992, 0.0003], ["Ga", 0.6769, 0.8324, 0.9992], ["Ga", 0.4946, 0.0008, 0.0021], ["Ga", 0.6649, 0.3284, 0.9985], ["Ga", 0.8431, 0.68, 0.9988], ["Ga", 0.8263, 0.157, 0.9971], ["N", 0.1684, 0.6628, 0.0108], ["N", 0.3305, 0.0034, 0.0156], ["N", 0.1703, 0.1743, 0.0151], ["N", 0.3444, 0.5053, 0.0138], ["N", 0.5071, 0.8363, 0.0127], ["N", 0.5029, 0.3298, 0.0145], ["N", 0.6751, 0.6699, 0.0145], ["N", 0.8371, 1.0, 0.0137], ["N", 0.6657, 0.1655, 0.0138], ["N", 0.8337, 0.5033, 0.011], ["N", 0.007, 0.8427, 0.0142], ["N", 0.9929, 0.3302, 0.0125], ["Ga", 0.1666, 0.6633, 0.0552], ["Ga", 0.334, 0.0021, 0.0572], ["Ga", 0.167, 0.1675, 0.0562], ["Ga", 0.3355, 0.5008, 0.0555], ["Ga", 0.5015, 0.8332, 0.0552], ["Ga", 0.5008, 0.333, 0.0559], ["Ga", 0.6677, 0.6673, 0.0559], ["Ga", 0.8336, 0.0004, 0.0554], ["Ga", 0.6677, 0.1674, 0.0555], ["Ga", 0.8332, 0.5003, 0.0543], ["Ga", 0.9991, 0.8348, 0.0564], ["Ga", 0.9977, 0.3322, 0.0547], ["N", 0.0, 0.5, 0.0697], ["N", 0.1667, 0.8333, 0.0697], ["N", 0.0, 0.0, 0.0697], ["N", 0.1667, 0.3333, 0.0697], ["N", 0.3333, 0.6667, 0.0697], ["N", 0.3333, 0.1667, 0.0697], ["N", 0.5, 0.5, 0.0697], ["N", 0.6667, 0.8333, 0.0697], ["N", 0.5, 0.0, 0.0697], ["N", 0.6667, 0.3333, 0.0697], ["N", 0.8333, 0.6667, 0.0697], ["N", 0.8333, 0.1667, 0.0697], ["Ga", 0.0, 0.5, 0.1119], ["Ga", 0.1667, 0.8333, 0.1119], ["Ga", 0.0, 0.0, 0.1119], ["Ga", 0.1667, 0.3333, 0.1119], ["Ga", 0.3333, 0.6667, 0.1119], ["Ga", 0.3333, 0.1667, 0.1119], ["Ga", 0.5, 0.5, 0.1119], ["Ga", 0.6667, 0.8333, 0.1119], ["Ga", 0.5, 0.0, 0.1119], ["Ga", 0.6667, 0.3333, 0.1119], ["Ga", 0.8333, 0.6667, 0.1119], ["Ga", 0.8333, 0.1667, 0.1119], ["N", 0.1667, 0.6667, 0.1257], ["N", 0.3333, 1.0, 0.1257], ["N", 0.1667, 0.1667, 0.1257], ["N", 0.3333, 0.5, 0.1257], ["N", 0.5, 0.8333, 0.1257], ["N", 0.5, 0.3333, 0.1257], ["N", 0.6667, 0.6667, 0.1257], ["N", 0.8333, 1.0, 0.1257], ["N", 0.6667, 0.1667, 0.1257], ["N", 0.8333, 0.5, 0.1257], ["N", 0.0, 0.8333, 0.1257], ["N", 1.0, 0.3333, 0.1257], ["Ga", 0.1667, 0.6667, 0.1679], ["Ga", 0.3333, 1.0, 0.1679], ["Ga", 0.1667, 0.1667, 0.1679], ["Ga", 0.3333, 0.5, 0.1679], ["Ga", 0.5, 0.8333, 0.1679], ["Ga", 0.5, 0.3333, 0.1679], ["Ga", 0.6667, 0.6667, 0.1679], ["Ga", 0.8333, 1.0, 0.1679], ["Ga", 0.6667, 0.1667, 0.1679], ["Ga", 0.8333, 0.5, 0.1679], ["Ga", 0.0, 0.8333, 0.1679], ["Ga", 1.0, 0.3333, 0.1679], ["N", 0.0, 0.5, 0.1817], ["N", 0.1667, 0.8333, 0.1817], ["N", 0.0, 0.0, 0.1817], ["N", 0.1667, 0.3333, 0.1817], ["N", 0.3333, 0.6667, 0.1817], ["N", 0.3333, 0.1667, 0.1817], ["N", 0.5, 0.5, 0.1817], ["N", 0.6667, 0.8333, 0.1817], ["N", 0.5, 0.0, 0.1817], ["N", 0.6667, 0.3333, 0.1817], ["N", 0.8333, 0.6667, 0.1817], ["N", 0.8333, 0.1667, 0.1817], ["Ga", 0.0, 0.5, 0.2238], ["Ga", 0.1667, 0.8333, 0.2238], ["Ga", 0.0, 0.0, 0.2238], ["Ga", 0.1667, 0.3333, 0.2238], ["Ga", 0.3333, 0.6667, 0.2238], ["Ga", 0.3333, 0.1667, 0.2238], ["Ga", 0.5, 0.5, 0.2238], ["Ga", 0.6667, 0.8333, 0.2238], ["Ga", 0.5, 0.0, 0.2238], ["Ga", 0.6667, 0.3333, 0.2238], ["Ga", 0.8333, 0.6667, 0.2238], ["Ga", 0.8333, 0.1667, 0.2238], ["N", 0.1667, 0.6667, 0.2376], ["N", 0.3333, 1.0, 0.2376], ["N", 0.1667, 0.1667, 0.2376], ["N", 0.3333, 0.5, 0.2376], ["N", 0.5, 0.8333, 0.2376], ["N", 0.5, 0.3333, 0.2376], ["N", 0.6667, 0.6667, 0.2376], ["N", 0.8333, 1.0, 0.2376], ["N", 0.6667, 0.1667, 0.2376], ["N", 0.8333, 0.5, 0.2376], ["N", 0.0, 0.8333, 0.2376], ["N", 1.0, 0.3333, 0.2376], ["H", 0.3333, 1.0, 0.2596], ["H", 0.1667, 0.1667, 0.2596], ["H", 0.3333, 0.5, 0.2596], ["H", 0.5, 0.8333, 0.2596], ["H", 0.6667, 0.6667, 0.2596], ["H", 0.6667, 0.1667, 0.2596], ["H", 0.8333, 0.5, 0.2596], ["H", 0.0, 0.8333, 0.2596], ["H", 1.0, 0.3333, 0.2596], ["Y", 0.6683, 0.9752, 0.6718], ["O", 0.3273, 0.5777, 0.8227], ["O", 0.7703, 0.1055, 0.9596], ["O", 0.6717, 0.5848, 0.9071], ["O", 0.7207, 0.6828, 0.817], ["O", 0.3289, 0.1791, 0.9611], ["O", 0.0185, 0.8301, 0.7529], ["Y", 0.5789, 0.3967, 0.8771], ["Y", 0.8288, 0.8141, 0.7729], ["Y", 0.0422, 0.6495, 0.741], ["Lu", 0.3026, 0.3609, 0.8306], ["O", 0.0251, 0.8027, 0.8658], ["Y", 0.5883, 0.6586, 0.6798], ["O", 0.4365, 0.975, 0.9642], ["O", 0.1536, 0.2985, 0.6415], ["O", 0.8919, 0.7248, 0.9597], ["O", 0.093, 0.2761, 0.7015], ["Y", 0.2113, 0.4808, 0.7244], ["O", 0.6935, 0.5407, 0.6989], ["Y", 0.4756, 0.1482, 0.9363], ["Y", 0.4559, 0.8957, 0.8069], ["O", 0.8107, 0.1923, 0.8746], ["O", 0.6335, 0.8055, 0.6424], ["O", 0.2457, 0.118, 0.7759], ["Lu", 0.4567, 0.1777, 0.7956], ["O", 0.573, 0.5019, 0.9635], ["O", 0.7079, 0.0805, 0.7172], ["Lu", 0.1572, 0.8989, 0.7932], ["O", 0.014, 0.6823, 0.6936], ["O", 0.9733, 0.4814, 0.9549], ["O", 0.9205, 0.2775, 0.7912], ["O", 0.1799, 0.3701, 0.9635], ["O", 0.4992, 0.988, 0.6451], ["O", 0.9703, 0.4843, 0.6434], ["O", 0.5054, 0.8433, 0.8478], ["O", 0.2097, 0.5368, 0.6766], ["O", 0.3317, 0.47, 0.9127], ["Y", 0.8944, 0.8939, 0.9312], ["Y", 0.5556, 0.4262, 0.7322], ["Lu", 0.6848, 0.487, 0.8023], ["O", 0.5279, 0.7807, 0.9053], ["O", 0.2451, 0.4601, 0.7701], ["Y", 0.7725, 0.5217, 0.9404], ["O", 0.8521, 0.0364, 0.8352], ["Lu", 0.8214, 0.513, 0.6691], ["O", 0.6522, 0.6028, 0.7625], ["O", 0.4497, 0.4729, 0.8605], ["O", 0.1676, 0.1458, 0.843], ["O", 0.0955, 0.0617, 0.901], ["Y", 0.4596, 0.5945, 0.7847], ["Y", 0.9938, 0.8483, 0.6744], ["O", 0.6213, 0.1106, 0.7997], ["Y", 0.825, 0.2567, 0.9229], ["Y", 0.9883, 0.5891, 0.8707], ["O", 0.4589, 0.3895, 0.7985], ["Lu", 1.0, 0.1682, 0.8729], ["O", 0.9184, 0.4874, 0.8292], ["O", 0.6661, 0.3053, 0.9577], ["O", 0.3271, 0.9955, 0.8253], ["O", 0.8112, 0.4403, 0.899], ["Y", 0.8578, 0.8401, 0.8476], ["O", 0.6856, 0.815, 0.9587], ["O", 0.0252, 0.0468, 0.9606], ["Lu", 0.4644, 0.8841, 0.7334], ["O", 0.1797, 0.6111, 0.8873], ["Y", 0.4675, 0.141, 0.6703], ["O", 0.0872, 0.3258, 0.8361], ["Y", 0.2556, 0.7498, 0.6789], ["O", 0.8084, 0.8827, 0.6896], ["O", 0.2491, 0.7006, 0.7266], ["O", 0.8395, 0.1565, 0.6464], ["Y", 0.1751, 0.5151, 0.9317], ["O", 0.412, 0.4883, 0.7099], ["Lu", 0.5628, 0.9067, 0.9442], ["O", 0.0337, 0.2897, 0.9122], ["O", 0.1019, 0.0277, 0.7014], ["O", 0.3637, 0.9642, 0.7016], ["O", 0.1349, 0.6936, 0.7867], ["O", 0.6179, 0.324, 0.8342], ["Y", 0.2604, 0.0472, 0.7318], ["O", 0.4089, 0.237, 0.7059], ["Y", 0.2241, 0.0252, 0.8688], ["Y", 0.1072, 0.4922, 0.803], ["O", 0.3782, 0.9787, 0.7647], ["O", 0.9602, 0.4242, 0.7362], ["O", 0.3255, 0.1733, 0.6453], ["O", 0.3736, 0.6793, 0.9578], ["O", 0.6013, 0.0662, 0.9129], ["Y", 0.3807, 0.6344, 0.8707], ["O", 0.9808, 0.911, 0.8075], ["O", 0.1612, 0.8421, 0.646], ["O", 0.8292, 0.6751, 0.6445], ["O", 0.4945, 0.7933, 0.6938], ["O", 0.8918, 0.0293, 0.7614], ["Y", 0.7772, 0.2333, 0.7561], ["O", 0.6448, 0.3329, 0.7651], ["O", 0.5164, 0.8027, 0.7711], ["O", 0.4692, 0.4879, 0.6475], ["Lu", 0.3033, 0.3233, 0.6751], ["Y", 0.01, 0.1319, 0.8023], ["Y", 0.7899, 0.2527, 0.8307], ["O", 0.4107, 0.197, 0.8947], ["Lu", 0.0253, 0.3466, 0.6649], ["O", 0.6569, 0.3239, 0.6475], ["Y", 0.9349, 0.0658, 0.7167], ["Lu", 0.5225, 0.6102, 0.9326], ["O", 0.8223, 0.934, 0.8891], ["Y", 0.1988, 0.2328, 0.933], ["Lu", 0.6548, 0.9677, 0.8781]]}, "definitions": "The barrier for holes is the channel's valence edge less the insulator's, and that for electrons is the insulator's conduction edge less the channel's. By our own rule, the glass's valence edge passes over one filled level for every 20 anions, which in oxides usually puts it 0.2 to 0.7 eV under the highest, and with nitrogen can put it further. Its conduction edge passes over up to as many empty levels that are spread over fewer than ten atoms.", "run_times": ["r²SCAN and HSE06 on the channel's crystal (4 atoms): 11 s on 16 vCPUs (Intel Xeon).", "melt, quench and vibrations of the glass with PET-MAD, 6 runs (100 atoms): 2,260 to 3,544 s each on 4 vCPUs (AMD EPYC).", "r²SCAN relaxation of the glass in the DFT code, 6 runs (100 atoms): 144 to 1,182 s each on 16 vCPUs (AMD EPYC, Intel Xeon).", "levels of the glass in the DFT code, once with HSE06 and twice with dielectric-dependent PBE0, 6 runs (100 atoms): 409 to 919 s each on 16 vCPUs (AMD EPYC, Intel Xeon).", "melt and quench of the insulator on the channel with PET-MAD, 10 runs (277 atoms): 638 to 1,367 s each on 16 vCPUs (AMD EPYC, Intel Xeon).", "r²SCAN relaxation of the stack in the DFT code, 10 runs (367 atoms): 310 to 1,149 s each on 16 vCPUs (AMD EPYC, Intel Xeon)."]}